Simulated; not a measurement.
{"material": "PbFI on GeH", "family": "stacked monolayers of unlike semiconductors", "design": {"first": "GeH", "second": "PbFI"}, "what": "The band offsets of one monolayer on another. The barrier for an electron is the second sheet's conduction edge less the first's, and for a hole the first's valence edge less the second's. Where a sheet's two faces are of different elements, the one named last faces the other sheet. A polar sheet's free structure may be given either way up. No sheet's stability was tested. Structures are Cartesian, in Å.", "method": "The programs are VASP 6.6.1 (our patched build r9) and our DFT code, both without spin polarisation. Each free sheet is relaxed in r²SCAN+rVV10 in VASP, within its structure type, after a rough relaxation in PBEsol. Its band edges against the vacuum are from HSE06 in VASP, plus a shift by spin–orbit coupling. Its r²SCAN edges, which are given for comparison, are also VASP's, without the coupling. For GeH, the spin–orbit shift is from r²SCAN in VASP. For PbFI, the spin–orbit shift is the difference between HSE06's bands with and without the coupling, in our DFT code. That sheet's bands are then interpolated onto a finer k-mesh, with the help of r²SCAN's bands with the coupling, also from our DFT code. A slightly strained common cell gives the spacing, the binding and the dipole that joining makes, which is added to the offsets. The stack is relaxed in r²SCAN+rVV10 in VASP, with no dipole correction, and then in our DFT code, with a dipole correction, to forces of 0.03 eV/Å. Its binding and dipole are from single points in r²SCAN+rVV10 in our DFT code, with a dipole correction and without spin–orbit coupling. The common cell stands for a twisted or incommensurate stack, on which the spacing and binding depend. The sheets' mixing of states and screening of each other are left out, as are excitons, and an alloy is one ordered cell. The check against measurements used only VASP, with spin–orbit shifts from r²SCAN, so the steps in our DFT code are untested against measurement.", "check_against_measurements": {"summary": "No barrier for electrons was scored against a measurement in this family. Five between dichalcogenides of Mo, W or Pt were missed by 0.07 eV on average (Baranowski 2017, Li 2021, Catanzaro 2023, Zhao 2024, Zhang 2025). The one that was found for another sheet, from MoS₂ into BN, is converted from two measurements for holes that disagree (Xing 2020, Huberich 2026), and the calculation is 1.3 eV under their mean. The barrier for holes failed its check, mostly through doubtful measurements that it missed by up to 2.8 eV, as from WSe₂ into SnS₂ (Zribi 2019). It was 0.4 to 0.5 eV too small into BN from three dichalcogenides (Ulstrup 2019, Sushko 2020, Magorrian 2022), and 0.4 too large from MoSe₂ into PbI₂ (Xiao 2020). From WS₂ into GaS it is 0.97 eV, against 0.58 for stoichiometric GaS and 0.92 for a sulphur-poor film (Lu 2021). The least change below is a guess from those misses. No binding energy was checked.", "properties": {"barrier for electrons": {"bar": "unchecked", "least_change_taken_as_resolved": "0.6 eV"}}, "failed": {"barrier for holes": "an error in a change of 1.12 eV, against a bar of 0.35 and 1.07 for predicting no change, mostly through three doubtful measurements among nine"}}, "caution": "Some of these results are doubtful; see the notes after them.", "first": {"name": "GeH", "formula": "GeH", "structure_type": "a honeycomb capped on both sides", "edges_against_the_facing_vacuum_eV": {"r2SCAN": {"valence": -5.007, "conduction": -3.434}, "HSE06": {"valence": -5.224, "conduction": -3.176}, "HSE06_with_spin_orbit_shift": {"valence": -5.13, "conduction": -3.178}}, "edges_in_this_cell's_zone": ["Γ", "Γ"], "gap_eV": 1.952, "least_direct_gap_eV": 1.952, "vacuum_rise_from_far_to_facing_side_eV": -0.0, "before_relaxing": {"symbols": ["H", "Ge", "Ge", "H"], "cell": [[4.008, 0.0, 0.0], [-2.004, 3.47103, 0.0], [0.0, 0.0, 17.656641]], "positions": [[0.0, 0.0, 7.0], [0.0, 0.0, 8.51], [-0.0, 2.31402, 9.146641], [-0.0, 2.31402, 10.656641]]}, "relaxed": {"symbols": ["H", "Ge", "Ge", "H"], "cell": [[3.999243, 0.0, 0.0], [-1.999622, 3.463446, 0.0], [0.0, 0.0, 17.814581]], "positions": [[0.0, 0.0, 7.0], [0.0, 0.0, 8.537005], [0.0, 2.308964, 9.277576], [0.0, 2.308964, 10.814581]]}}, "second": {"name": "PbFI", "formula": "PbIF", "structure_type": "square, like PbFCl", "edges_against_the_facing_vacuum_eV": {"r2SCAN": {"valence": -6.856, "conduction": -4.096}, "HSE06": {"valence": -7.173, "conduction": -3.957}, "HSE06_with_spin_orbit_shift": {"valence": -6.851, "conduction": -4.159}}, "edges_in_this_cell's_zone": ["0.31 Å⁻¹ from Γ", "Γ"], "gap_eV": 2.692, "least_direct_gap_eV": 3.078, "vacuum_rise_from_far_to_facing_side_eV": 0.0, "before_relaxing": {"symbols": ["I", "Pb", "F", "F", "Pb", "I"], "cell": [[3.944, 0.0, 0.0], [0.0, 3.944, 0.0], [0.0, 0.0, 20.2392]], "positions": [[0.0, 1.972, 7.0], [1.972, 0.0, 8.89], [0.0, 0.0, 10.1196], [1.972, 1.972, 10.1196], [0.0, 1.972, 11.3492], [1.972, 0.0, 13.2392]]}, "relaxed": {"symbols": ["I", "Pb", "F", "F", "Pb", "I"], "cell": [[4.173174, 0.0, 0.0], [0.0, 4.173174, 0.0], [0.0, 0.0, 20.123695]], "positions": [[0.0, 2.086587, 7.0], [2.086587, 0.0, 8.608933], [0.0, 0.0, 10.061847], [2.086587, 2.086587, 10.061847], [0.0, 2.086587, 11.514761], [2.086587, 0.0, 13.123695]]}}, "alignment": "type II, with electrons in PbFI and holes in GeH, 0.95 eV apart", "barriers_from_first_into_second_eV": {"electron": -1.004, "hole": 1.744}, "stack": {"principal_strains": [[0.0113, -0.0081], [0.0083, -0.0109]], "spacing_A": 2.662, "rigid_binding_meV_per_A2": 8.13, "rise_of_second_sheet_by_the_dipole_eV": -0.023, "before_relaxing": {"symbols": ["H", "Ge", "Ge", "H", "H", "Ge", "Ge", "H", "H", "Ge", "Ge", "H", "H", "Ge", "Ge", "H", "H", "Ge", "Ge", "H", "H", "Ge", "Ge", "H", "H", "Ge", "Ge", "H", "H", "Ge", "Ge", "H", "H", "Ge", "Ge", "H", "H", "Ge", "Ge", "H", "H", "Ge", "Ge", "H", "H", "Ge", "Ge", "H", "H", "Ge", "Ge", "H", "H", "Ge", "Ge", "H", "H", "Ge", "Ge", "H", "I", "Pb", "F", "F", "Pb", "I", "I", "Pb", "F", "F", "Pb", "I", "I", "Pb", "F", "F", "Pb", "I", "I", "Pb", "F", "F", "Pb", "I", "I", "Pb", "F", "F", "Pb", "I", "I", "Pb", "F", "F", "Pb", "I", "I", "Pb", "F", "F", "Pb", "I", "I", "Pb", "F", "F", "Pb", "I", "I", "Pb", "F", "F", "Pb", "I", "I", "Pb", "F", "F", "Pb", "I", "I", "Pb", "F", "F", "Pb", "I", "I", "Pb", "F", "F", "Pb", "I"], "cell": [[11.90102, 0.0, 0.0], [-5.950511, 17.512329, 0.0], [0.0, 0.0, 26.854276]], "positions": [[3.967006, 14.009863, 7.0], [3.967006, 14.009863, 8.537005], [3.967005, 11.674886, 9.277576], [3.967005, 11.674886, 10.814581], [5.950509, 10.507397, 7.0], [5.950509, 10.507397, 8.537005], [5.950509, 8.17242, 9.277576], [5.950509, 8.17242, 10.814581], [7.934013, 7.004932, 7.0], [7.934013, 7.004932, 8.537005], [7.934013, 4.669954, 9.277576], [7.934013, 4.669954, 10.814581], [9.917516, 3.502466, 7.0], [9.917516, 3.502466, 8.537005], [9.917516, 1.167489, 9.277576], [9.917516, 1.167489, 10.814581], [-1e-06, 14.009863, 7.0], [-1e-06, 14.009863, 8.537005], [-1e-06, 11.674886, 9.277576], [-1e-06, 11.674886, 10.814581], [1.983503, 10.507397, 7.0], [1.983503, 10.507397, 8.537005], [1.983502, 8.17242, 9.277576], [1.983502, 8.17242, 10.814581], [3.967006, 7.004932, 7.0], [3.967006, 7.004932, 8.537005], [3.967006, 4.669954, 9.277576], [3.967006, 4.669954, 10.814581], [5.95051, 3.502466, 7.0], [5.95051, 3.502466, 8.537005], [5.95051, 1.167489, 9.277576], [5.95051, 1.167489, 10.814581], [7.934013, 0.0, 7.0], [7.934013, 0.0, 8.537005], [1.983502, 15.177352, 9.277576], [1.983502, 15.177352, 10.814581], [-3.967008, 14.009863, 7.0], [-3.967008, 14.009863, 8.537005], [-3.967008, 11.674886, 9.277576], [-3.967008, 11.674886, 10.814581], [-1.983504, 10.507397, 7.0], [-1.983504, 10.507397, 8.537005], [-1.983504, 8.17242, 9.277576], [-1.983504, 8.17242, 10.814581], [-1e-06, 7.004932, 7.0], [-1e-06, 7.004932, 8.537005], [-1e-06, 4.669954, 9.277576], [-1e-06, 4.669954, 10.814581], [1.983503, 3.502466, 7.0], [1.983503, 3.502466, 8.537005], [1.983503, 1.167489, 9.277576], [1.983503, 1.167489, 10.814581], [3.967007, 0.0, 7.0], [3.967007, 0.0, 8.537005], [-1.983505, 15.177352, 9.277576], [-1.983505, 15.177352, 10.814581], [0.0, 0.0, 7.0], [0.0, 0.0, 8.537005], [5.950509, 15.177352, 9.277576], [5.950509, 15.177352, 10.814581], [4.772882, 13.304247, 19.854276], [1.797627, 13.304247, 18.245343], [3.285254, 14.763607, 16.792429], [3.285254, 11.844886, 16.792429], [4.772882, 13.304247, 15.339515], [1.797627, 13.304247, 13.730581], [7.748137, 10.385525, 19.854276], [4.772882, 10.385525, 18.245343], [6.260509, 11.844886, 16.792429], [6.260509, 8.926164, 16.792429], [7.748137, 10.385525, 15.339515], [4.772882, 10.385525, 13.730581], [-1.177628, 13.304247, 19.854276], [-4.152883, 13.304247, 18.245343], [-2.665256, 14.763607, 16.792429], [-2.665256, 11.844886, 16.792429], [-1.177628, 13.304247, 15.339515], [-4.152883, 13.304247, 13.730581], [1.797627, 10.385525, 19.854276], [-1.177628, 10.385525, 18.245343], [0.309999, 11.844886, 16.792429], [0.309999, 8.926164, 16.792429], [1.797627, 10.385525, 15.339515], [-1.177628, 10.385525, 13.730581], [4.772882, 7.466804, 19.854276], [1.797627, 7.466804, 18.245343], [3.285254, 8.926164, 16.792429], [3.285255, 6.007443, 16.792429], [4.772882, 7.466804, 15.339515], [1.797627, 7.466804, 13.730581], [7.748137, 4.548082, 19.854276], [4.772882, 4.548082, 18.245343], [6.26051, 6.007443, 16.792429], [6.26051, 3.088721, 16.792429], [7.748137, 4.548082, 15.339515], [4.772882, 4.548082, 13.730581], [10.723392, 1.629361, 19.854276], [7.748137, 1.629361, 18.245343], [9.235765, 3.088721, 16.792429], [9.235765, 0.17, 16.792429], [10.723392, 1.629361, 15.339515], [7.748137, 1.629361, 13.730581], [-1.177628, 7.466804, 19.854276], [7.748137, 7.466804, 18.245343], [-2.665256, 8.926164, 16.792429], [9.235765, 6.007443, 16.792429], [-1.177628, 7.466804, 15.339515], [7.748137, 7.466804, 13.730581], [1.797627, 4.548082, 19.854276], [-1.177628, 4.548082, 18.245343], [0.31, 6.007443, 16.792429], [0.31, 3.088721, 16.792429], [1.797627, 4.548082, 15.339515], [-1.177628, 4.548082, 13.730581], [4.772882, 1.629361, 19.854276], [1.797627, 1.629361, 18.245343], [3.285255, 3.088721, 16.792429], [3.285255, 0.17, 16.792429], [4.772882, 1.629361, 15.339515], [1.797627, 1.629361, 13.730581], [1.797626, 16.222968, 19.854276], [-1.177629, 16.222968, 18.245343], [6.26051, 0.17, 16.792429], [0.309999, 14.763607, 16.792429], [1.797626, 16.222968, 15.339515], [-1.177629, 16.222968, 13.730581], [-4.152884, 16.222968, 19.854276], [4.772881, 16.222968, 18.245343], [0.31, 0.17, 16.792429], [6.260509, 14.763607, 16.792429], [-4.152884, 16.222968, 15.339515], [4.772881, 16.222968, 13.730581]]}, "relaxed": {"symbols": ["H", "Ge", "Ge", "H", "H", "Ge", "Ge", "H", "H", "Ge", "Ge", "H", "H", "Ge", "Ge", "H", "H", "Ge", "Ge", "H", "H", "Ge", "Ge", "H", "H", "Ge", "Ge", "H", "H", "Ge", "Ge", "H", "H", "Ge", "Ge", "H", "H", "Ge", "Ge", "H", "H", "Ge", "Ge", "H", "H", "Ge", "Ge", "H", "H", "Ge", "Ge", "H", "H", "Ge", "Ge", "H", "H", "Ge", "Ge", "H", "I", "Pb", "F", "F", "Pb", "I", "I", "Pb", "F", "F", "Pb", "I", "I", "Pb", "F", "F", "Pb", "I", "I", "Pb", "F", "F", "Pb", "I", "I", "Pb", "F", "F", "Pb", "I", "I", "Pb", "F", "F", "Pb", "I", "I", "Pb", "F", "F", "Pb", "I", "I", "Pb", "F", "F", "Pb", "I", "I", "Pb", "F", "F", "Pb", "I", "I", "Pb", "F", "F", "Pb", "I", "I", "Pb", "F", "F", "Pb", "I", "I", "Pb", "F", "F", "Pb", "I"], "cell": [[11.90102, 0.0, 0.0], [-5.950511, 17.512329, 0.0], [0.0, 0.0, 26.834387]], "positions": [[3.883756, 14.157629, 7.166605], [3.962564, 14.091772, 8.699926], [3.954623, 11.741933, 9.340444], [3.849417, 11.707164, 10.872272], [5.987349, 10.472965, 7.167005], [5.961677, 10.535925, 8.702535], [5.901923, 8.228828, 9.493799], [5.671142, 8.242997, 11.011939], [7.980813, 6.902617, 7.462881], [7.950521, 7.021793, 8.998019], [7.929284, 4.712145, 9.790241], [7.874438, 4.675494, 11.324794], [9.720996, 3.524034, 7.445433], [9.907964, 3.552289, 8.973307], [9.991798, 1.212546, 9.655271], [10.155962, 1.139517, 11.180563], [0.156282, 14.102446, 7.149843], [0.044384, 14.074916, 8.682365], [0.044069, 11.735306, 9.366568], [0.160507, 11.708281, 10.897788], [1.980227, 10.704979, 6.955838], [1.995042, 10.600526, 8.486399], [2.01338, 8.260914, 9.156083], [2.070213, 8.305104, 10.690603], [4.177013, 7.11389, 6.966261], [4.019704, 7.070755, 8.491912], [3.918537, 4.749691, 9.222799], [3.670583, 4.806866, 10.737596], [6.241069, 3.540476, 7.341436], [6.000636, 3.553715, 8.860684], [5.8921, 1.214497, 9.542369], [5.665149, 1.155137, 11.060115], [8.004386, 0.143247, 7.411791], [7.958169, 0.08361, 8.94922], [1.995431, 15.235686, 9.544937], [1.98715, 15.147112, 11.077475], [-3.992539, 13.951886, 7.018794], [-3.959161, 14.020123, 8.551739], [7.947479, 11.731684, 9.402996], [7.934769, 11.794276, 10.935967], [-1.974219, 10.423573, 7.211976], [-1.96218, 10.520304, 8.746284], [-1.918417, 8.222526, 9.569941], [-1.743578, 8.236255, 11.095278], [-0.20649, 7.062951, 7.080466], [-0.020652, 7.057546, 8.604735], [0.094977, 4.737845, 9.343117], [0.394161, 4.766868, 10.849729], [1.926431, 3.629091, 6.832331], [1.982344, 3.565591, 8.362854], [2.013892, 1.249229, 9.116602], [2.076372, 1.338258, 10.648269], [4.217492, 0.049863, 6.990811], [4.027389, 0.043597, 8.513499], [-1.994557, 15.238595, 9.273219], [-2.08347, 15.271451, 10.805518], [-0.270125, 0.056515, 7.11224], [-0.034907, 0.050058, 8.629934], [5.998795, 15.231775, 9.346306], [6.0954, 15.21807, 10.87867], [4.759846, 13.250434, 19.71111], [1.784965, 13.256148, 18.101456], [3.273814, 14.710793, 16.654673], [3.269946, 11.790961, 16.645958], [4.757714, 13.258263, 15.201897], [1.786826, 13.234852, 13.597599], [7.734999, 10.338913, 19.70907], [4.761257, 10.335511, 18.096456], [6.248125, 11.798799, 16.648432], [6.253255, 8.878894, 16.64313], [7.736599, 10.339464, 15.193117], [4.770521, 10.32945, 13.591142], [-1.190654, 13.252258, 19.71042], [-4.166214, 13.253417, 18.101427], [-2.677119, 14.721018, 16.657127], [-2.677456, 11.801141, 16.647748], [-1.187893, 13.259143, 15.203721], [-4.167056, 13.296476, 13.605235], [1.784864, 10.335039, 19.707775], [-1.191719, 10.335168, 18.097718], [0.298097, 11.792587, 16.645706], [0.292903, 8.878073, 16.647331], [1.784317, 10.337086, 15.200304], [-1.199538, 10.349497, 13.585891], [4.75946, 7.422945, 19.711686], [1.784138, 7.420136, 18.098204], [3.275671, 8.875002, 16.647124], [3.275309, 5.958871, 16.653999], [4.765993, 7.417738, 15.199724], [1.778656, 7.394592, 13.602732], [7.735099, 4.505649, 19.72127], [4.76196, 4.502943, 18.107], [6.250037, 5.964953, 16.653881], [6.253511, 3.039731, 16.662155], [7.739223, 4.501044, 15.196351], [4.781747, 4.492432, 13.607086], [10.71139, 1.581357, 19.723219], [7.736033, 1.585238, 18.115015], [9.220094, 3.040199, 16.661535], [9.217929, 0.121323, 16.661146], [10.702316, 1.583715, 15.208969], [7.744088, 1.585099, 13.590602], [-1.189594, 7.423976, 19.713485], [7.736088, 7.418158, 18.100815], [-2.682816, 8.881449, 16.643361], [9.224778, 5.965296, 16.652323], [-1.195374, 7.419564, 15.19504], [7.742623, 7.423636, 13.576814], [1.785102, 4.504692, 19.716287], [-1.192204, 4.502893, 18.108046], [0.291117, 5.958436, 16.65295], [0.291871, 3.046121, 16.663317], [1.782297, 4.500644, 15.215134], [-1.207809, 4.496332, 13.594469], [4.759159, 1.582034, 19.720879], [1.783954, 1.583322, 18.110455], [3.274955, 3.044773, 16.66406], [3.27609, 0.12568, 16.665706], [4.768747, 1.584832, 15.215182], [1.776768, 1.591639, 13.629194], [1.784564, 16.168625, 19.719939], [-1.188262, 16.17616, 18.109155], [6.254734, 0.123869, 16.661676], [0.298712, 14.712939, 16.656456], [1.787488, 16.17839, 15.205421], [-1.171253, 16.194226, 13.611775], [-4.165655, 16.172342, 19.715647], [4.757885, 16.176603, 18.110487], [0.291139, 0.122703, 16.665127], [6.243726, 14.719693, 16.655336], [-4.167734, 16.178567, 15.219577], [4.74196, 16.181067, 13.599887]]}}, "notes_on_the_results": {"warnings": ["In this cell GeH ripples by 0.7 Å from crest to trough, in r²SCAN+rVV10. The spacing is between the faces' mean heights, and the binding is against the sheets held in that shape."]}, "run_times": ["HSE06 bands of a free sheet in our DFT code, on 12×12 k-points (6 atoms): 50 s on 16 vCPUs (AMD EPYC).", "HSE06 bands of a free sheet with spin–orbit coupling in our DFT code, on 12×12 k-points (6 atoms): 5,433 s on 16 vCPUs (Intel Xeon).", "r²SCAN bands of a free sheet with spin–orbit coupling in our DFT code, on 24×24 k-points (6 atoms): 59 s on 16 vCPUs (Intel Xeon).", "relaxation in r²SCAN+rVV10, in our DFT code (132 atoms): 344 s on 16 vCPUs (Intel Xeon).", "single point in r²SCAN+rVV10, in our DFT code, 3 runs (60 to 132 atoms): 61 to 219 s each on 16 vCPUs (Intel Xeon)."]}